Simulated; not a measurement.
{"formula": "La2Cu(SeO3)4", "space_group": "P2_1/c", "property": "magnetic ground state among collinear orders", "method": {"name": "r²SCAN", "program": "dft", "known_error": "On insulators without a U in our tests, it told rightly whether a magnet has a net moment or is an antiferromagnet in 124 of 135, missed measured ordered moments by 0.4 μB on average, and gave an order to 9 of 22 that really have none. Its competing phases and elements may have used one too. Put on one zero, their energies agreed within 0.13 meV per atom in nine of ten, but about one magnetic run in fifty ended in another state."}, "notes": ["The moments are spins alone, and a site's is that within a sphere whose radius is about 0.4 of its atom's shortest bond.", "A label such as O1 counts that element's sites, in the structure's order."], "caution": "Some of these results are doubtful; see the notes after them.", "values": {"magnetic_order": "antiferromagnetic", "kind_of_order_is_decided_in_this_method": true, "net_moment_μB_per_formula_unit": 0.0, "site_moments_μB": {"Cu": [0.67, -0.67], "O1": [0.07, -0.07], "O2": [0.06, -0.06]}, "list_of_orders": [{"order": "the ground state's order (spins opposed in all of the Cu–Cu pairs at 5.53 Å, none at 7.15 Å and all at 10.58 Å)", "energy_meV_per_magnetic_atom": -1.7}, {"order": "spins opposed in all of the Cu–Cu pairs at 5.53 Å, none at 7.15 Å and none at 10.58 Å", "energy_meV_per_magnetic_atom": -1.7}, {"order": "spins opposed in half of the Cu–Cu pairs at 5.53 Å, all at 7.15 Å and half at 10.58 Å", "energy_meV_per_magnetic_atom": -0.9}, {"order": "spins opposed in half of the Cu–Cu pairs at 5.53 Å, none at 7.15 Å and half at 10.58 Å", "energy_meV_per_magnetic_atom": -0.9}, {"order": "parallel spins", "energy_meV_per_magnetic_atom": 0}]}, "structure": {"cell": {"a": 10.627, "b": 7.147, "c": 8.433, "beta": 110.67}, "sites": [["La", "4e", 0.4158, 0.1684, 0.2631], ["Cu", "2a", 0, 0, 0], ["Se", "4e", 0.1275, 0.171, 0.3711], ["Se", "4e", 0.311, 0.6805, 0.368], ["O", "4e", 0.056, 0.1129, 0.8303], ["O", "4e", 0.1433, 0.1281, 0.1768], ["O", "4e", 0.2934, 0.2168, 0.4696], ["O", "4e", 0.3471, 0.6152, 0.571], ["O", "4e", 0.3805, 0.5137, 0.2797], ["O", "4e", 0.4384, 0.6555, 0.9069]], "relaxed_in": "r²SCAN", "starting_structure": "a calculated one from the Materials Project"}, "ground_state": {"method": "r²SCAN", "program": "dft", "energy_above_hull_meV_per_atom": 0}, "notes_on_the_results": {"notes": ["By their coarse meshes of k-points, the list's energies can be several meV off.", "Spins are opposed in all of the Cu–Cu pairs at 5.53 Å and in none at 7.15 Å. The spins form alternating (001) layers, 3.9 Å apart.", "This is the lowest state found from seven collinear starts. The list's distances and energies, per Cu, are from rougher runs with fewer k-points, on the structure relaxed from parallel spins. With the full k-points, and relaxed only where that promised a gain, this state lies 1.7 meV per Cu below parallel spins. Relaxing this order promised next to no gain, so its structure is the one to which the parallel start relaxed. The list leaves out further states, from 0.0 up.", "Without a U, the gap in r²SCAN of a compound with moments on an open d shell can be several times too narrow."]}}